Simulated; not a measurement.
{"material": "Fd-3m Bi₂Ru₂O₇(100) on P-42₁c Pd₄S(001)", "family": "joints between two conductors", "design": {"substrate": "Pd4S", "film": "Bi2Ru2O7", "fit": 1}, "method": "One abrupt interface between two stoichiometric slabs in vacuum, at 0 K, with the film strained to the substrate. Indices are on the axes of each space group's standard setting. Each crystal was relaxed beforehand in r²SCAN+rVV10 in VASP. The learned potential PET-MAD ranked its faces and endings, and with D3 chose the arrangement, and but for magnetic metals and some other magnets set the film's thinning and inner displacements and each slab's far face, which DFT holds as they are. r²SCAN+rVV10 in our DFT code (PAW, 480 eV, dipole correction) relaxed up to 6 Å on each side of the interface, and the same atoms of each slab alone, for up to three pairs of endings. The values are those of the pair with the highest work of separation less the cost of its two cuts, which is the potential's less what the bare slabs gain in DFT. That pair's bare film is then compared, by its shape, with a table, made once beforehand, of the substrates that this library's calculations relaxed for the same cut of its face. Here the most like of them lies clearly above the lowest in a cell that tiles this one, of those with no more paired anions. So the film is also started from that lowest slab, strained to fit, and relaxed and run in the same way as the search's. It ends 0.18 J/m² lower, so the work of separation, the film's bare levels and the contact potential are that film's.", "check_against_measurements": {"summary": "The works were compared with published values for 30 pairs. The 6 pairs of solid elements, whose values rest on estimated surface energies, were 0.27 J/m² off (root mean square), but the 24 of a metal on a carbide, nitride or boride, mostly measured as liquid drops and then raised by 28% (the median by which the solid metals' calculated surface energies exceed their liquids' measured surface tensions), were 1.3 J/m² too high on average, and their differences hardly beat predicting none (1.15 against 1.26 J/m²). The work functions of 41 faces, nearly all of elements, were 0.31 eV off, and 0.11 eV too low on average. Works between other compounds, and the distance, are unchecked. About a fifth of the library was added after this comparison: most of its magnets, ordered alloys and semimetals, every crystal of over 24 atoms, and those with Pr, Nd or a noble gas.", "properties": {"work of separation": {"bar": "missed, with an error in a change of 1.18 J/m², against a bar of 0.45 and 1.44 for predicting no change", "least_change_taken_as_resolved": "1.45 J/m²"}, "contact potential": {"bar": "missed, with an error in a change of 0.41 eV, against a bar of 0.30 and 0.82 for predicting no change", "least_change_taken_as_resolved": "0.45 eV"}}}, "warnings": ["Nothing tests how far the two crystals would react in time, or whether this interface could be grown. Other faces, endings or oxygen contents can give very different values."], "caution": "Some of these results are doubtful; see the notes after them.", "substrate": {"formula": "Pd4S", "space_group": "P-42_1c", "lattice_lengths_A": [5.136, 5.136, 5.599], "face": "(001)", "cells_in_the_ending": 1, "outer_planes_before_relaxing": "Pd₂, Pd₂ at 1.0 Å, S at 1.9 Å, Pd₂ at 2.8 Å", "on_the_relaxed_bare_face": "each element's outermost atom lies at a depth of 0.0 Å for Pd and 1.6 Å for S", "bare_work_function_eV": 4.75}, "film": {"formula": "Bi2Ru2O7", "space_group": "Fd-3m", "lattice_lengths_A": [10.266, 10.266, 10.266], "face": "(100)", "cells_in_the_ending": 1, "outer_planes_before_relaxing": "BiRu, O at 0.8 Å, O₅ at 1.3 Å, O at 1.8 Å (the cut goes through a plane of Bi₂Ru₂, and leaves it partly filled, with BiRu)", "on_the_relaxed_bare_face": "each element's outermost atom lies at a depth of 0.0 Å for O, 0.9 Å for Bi and 1.4 Å for Ru", "note": "The lattice lengths are the unstrained crystal's, and the bare levels the strained film's.", "bare_work_function_eV": 4.86}, "fit": "1 cell of Bi₂Ru₂O₇(100) on 2 of Pd₄S(001), with [011] along [110], in 52.7 Å² and 105 atoms; the film is strained by +0.1% and +0.1% in the plane and +0.5% along its normal", "values": {"work_of_separation_J_per_m2": 1.64, "shortest_distance_across_A": 2.13, "contact_potential_eV": 0.11}, "standard_errors": {}, "definitions": {"work_of_separation_J_per_m2": "The energy to part the interface into two relaxed slabs, with the film still strained.", "shortest_distance_across_A": "The shortest distance between an atom of the substrate and one of the film.", "contact_potential_eV": "The film's work function less the substrate's, on the bare faces that join."}, "search": ["the learned potential PET-MAD, with D3's dispersion, relaxed 96 placings of 3 pairs of endings, and has a work of separation of 1.93 J/m² for this one, against its own bare slabs", "Pd₄S ends, before relaxing and in one cell of its face, in Pd₂, Pd₂ at 1.0 Å, S at 1.9 Å, Pd₂ at 2.8 Å", "Bi₂Ru₂O₇ ends, before relaxing and in one cell of its face, in BiRu, O at 0.8 Å, O₅ at 1.3 Å, O at 1.8 Å (the cut goes through a plane of Bi₂Ru₂, and leaves it partly filled, with BiRu)"], "other_endings": ["with Pd₄S ending in Pd₂, S at 0.9 Å, Pd₂ at 1.8 Å, Pd₂ at 2.8 Å, the search's own cells rank 0.31 J/m² behind in the same DFT, and that pair was taken no further", "with Pd₄S ending in S, Pd₂ at 0.9 Å, Pd₂ at 1.9 Å, S at 2.8 Å, the search's own cells rank 0.57 J/m² behind in the same DFT, and that pair was taken no further"], "bonding": "shortest distance across 2.13 Å (O–Pd, the film's atom first); contacts within 1.17 times their covalent radii and 0.7 Å of both atoms' shortest: O–Pd 5.7 per nm² at 2.13–2.25 Å, Ru–Pd 5.7 per nm² at 2.51–2.76 Å, Bi–Pd 5.7 per nm² at 2.62–3.09 Å", "structure": {"cell_A": [[5.136, 5.136, 0.0], [-5.136, 5.136, 0.0], [0.0, 0.0, 40.32]], "symbols": "S Pd Pd Pd Pd S Pd Pd Pd Pd S Pd Pd Pd Pd S Pd Pd Pd Pd S Pd Pd Pd Pd S Pd Pd Pd Pd S Pd Pd Pd Pd S Pd Pd Pd Pd S Pd Pd Pd Pd S Pd Pd Pd Pd Bi Ru O O O O O O O Bi Bi Ru Ru O O O O O O O Bi Bi Ru Ru O O O O O O O Bi Bi Ru Ru O O O O O O O Bi Bi Ru Ru O O O O O O O Bi Ru", "substrate_atoms": 50, "positions_from_the_learned_potential_A": [[-2.55, 7.7, 6.82], [-1.41, 5.89, 7.64], [1.43, 4.38, 7.63], [1.15, 1.76, 8.47], [-1.13, 8.5, 8.48], [-5.13, 5.14, 9.52], [1.84, 3.9, 10.34], [-1.84, 6.36, 10.35], [-0.75, 8.9, 11.37], [0.75, 1.37, 11.36], [2.57, 2.57, 12.24], [-1.38, 5.89, 13.12], [1.38, 4.38, 13.12], [1.19, 1.81, 14.15], [-1.19, 8.46, 14.15], [5.08, 5.17, 15.02], [1.87, 4.01, 15.8], [-1.84, 6.38, 15.91], [-0.78, 8.87, 16.97], [0.81, 1.48, 17.2], [-2.33, 7.48, 18.0], [-1.24, 5.55, 18.74], [1.59, 4.26, 18.55], [1.58, 1.86, 20.13], [-1.02, 8.06, 19.77], [-2.55, 2.57, 6.82], [3.73, 5.89, 7.64], [-3.71, 4.38, 7.63], [1.15, 6.9, 8.47], [-1.13, 3.36, 8.48], [0.0, 5.14, 9.52], [-3.3, 3.9, 10.34], [3.3, 6.36, 10.35], [-0.75, 3.77, 11.37], [0.75, 6.5, 11.36], [2.57, 7.7, 12.24], [3.76, 5.89, 13.12], [-3.76, 4.38, 13.12], [1.19, 6.95, 14.15], [-1.19, 3.33, 14.15], [0.01, 5.16, 14.97], [-3.37, 4.02, 15.93], [3.42, 6.37, 16.11], [-0.69, 3.84, 16.73], [0.72, 6.46, 16.95], [2.44, 7.79, 17.77], [4.02, 5.46, 19.07], [-3.75, 4.41, 18.79], [1.68, 6.79, 19.64], [-0.81, 2.83, 19.15], [3.26, 4.34, 33.5], [-2.44, 4.92, 33.29], [-1.14, 3.61, 32.92], [1.81, 5.75, 33.01], [-3.75, 4.01, 32.46], [1.71, 3.08, 32.45], [-0.63, 0.77, 32.48], [-1.51, 6.22, 32.46], [-1.06, 8.68, 31.7], [2.98, 7.18, 31.55], [0.43, 4.61, 31.55], [-2.26, 7.32, 31.04], [0.28, 9.9, 31.06], [-3.58, 6.06, 30.31], [-0.96, 3.4, 30.12], [4.13, 5.64, 29.86], [-1.03, 6.63, 29.79], [1.06, 8.7, 29.75], [1.96, 3.48, 29.85], [1.58, 6.04, 29.24], [-2.31, 4.6, 28.6], [0.29, 2.21, 28.69], [2.82, 4.8, 28.58], [0.31, 7.29, 28.61], [-1.01, 8.58, 27.81], [-3.53, 6.02, 27.32], [1.59, 3.96, 27.32], [1.63, 8.11, 27.35], [-0.51, 6.06, 27.29], [3.65, 6.01, 27.29], [-1.01, 3.5, 26.83], [-2.19, 7.36, 26.09], [0.25, 9.97, 25.93], [2.85, 7.31, 26.03], [0.34, 4.79, 26.04], [1.58, 6.05, 25.4], [-1.02, 8.6, 24.49], [-0.97, 5.66, 24.81], [-0.9, 1.44, 24.88], [1.14, 3.5, 24.73], [-3.05, 3.54, 24.87], [-3.58, 6.04, 24.36], [2.76, 4.55, 23.05], [0.25, 7.22, 23.26], [-2.25, 4.78, 23.6], [0.28, 2.2, 23.54], [-0.96, 3.53, 22.97], [1.38, 5.9, 21.54], [-3.45, 4.15, 22.25], [1.41, 3.0, 22.05], [-0.49, 0.91, 22.31], [-1.36, 6.01, 22.3], [-0.8, 8.63, 21.8], [-0.22, 4.53, 21.09], [-4.68, 4.93, 21.15]], "relaxed_positions_A": [[-2.55, 7.7, 6.82], [-1.41, 5.89, 7.64], [1.43, 4.38, 7.63], [1.15, 1.76, 8.47], [-1.13, 8.5, 8.48], [-5.13, 5.14, 9.52], [1.84, 3.9, 10.34], [-1.84, 6.36, 10.35], [-0.75, 8.9, 11.37], [0.75, 1.37, 11.36], [2.57, 2.57, 12.24], [-1.38, 5.89, 13.12], [1.38, 4.38, 13.12], [1.19, 1.81, 14.15], [-1.19, 8.46, 14.15], [5.1, 5.16, 15.02], [1.9, 3.99, 15.84], [-1.82, 6.38, 15.92], [-0.71, 8.87, 16.94], [0.86, 1.5, 17.26], [-2.3, 7.55, 17.97], [-1.25, 5.62, 18.76], [1.56, 4.24, 18.61], [1.54, 1.88, 20.17], [-1.13, 8.13, 19.81], [-2.55, 2.57, 6.82], [3.73, 5.89, 7.64], [-3.71, 4.38, 7.63], [1.15, 6.9, 8.47], [-1.13, 3.36, 8.48], [0.0, 5.14, 9.52], [-3.3, 3.9, 10.34], [3.3, 6.36, 10.35], [-0.75, 3.77, 11.37], [0.75, 6.5, 11.36], [2.57, 7.7, 12.24], [3.76, 5.89, 13.12], [-3.76, 4.38, 13.12], [1.19, 6.95, 14.15], [-1.19, 3.33, 14.15], [0.03, 5.15, 14.98], [-3.32, 4.02, 15.93], [3.47, 6.38, 16.15], [-0.68, 3.85, 16.76], [0.75, 6.44, 16.93], [2.44, 7.79, 17.76], [4.04, 5.5, 19.02], [-3.79, 4.38, 18.88], [1.62, 6.81, 19.63], [-0.89, 2.89, 19.23], [3.22, 4.36, 33.51], [-2.48, 4.95, 33.3], [-1.18, 3.63, 32.92], [1.77, 5.78, 33.01], [-3.79, 4.03, 32.47], [1.67, 3.1, 32.46], [-0.67, 0.79, 32.49], [-1.55, 6.25, 32.47], [-1.1, 8.7, 31.71], [2.94, 7.2, 31.56], [0.39, 4.63, 31.56], [-2.3, 7.35, 31.04], [0.24, 9.92, 31.06], [-3.62, 6.09, 30.32], [-1.0, 3.42, 30.13], [4.09, 5.66, 29.86], [-1.07, 6.65, 29.8], [1.02, 8.72, 29.76], [1.92, 3.5, 29.86], [1.54, 6.06, 29.24], [-2.35, 4.62, 28.61], [0.25, 2.23, 28.7], [2.78, 4.82, 28.59], [0.27, 7.31, 28.62], [-1.06, 8.6, 27.81], [-3.57, 6.04, 27.33], [1.54, 3.99, 27.32], [1.59, 8.13, 27.36], [-0.55, 6.08, 27.3], [3.61, 6.03, 27.3], [-1.05, 3.52, 26.84], [-2.21, 7.4, 26.12], [0.22, 10.0, 25.93], [2.81, 7.33, 26.04], [0.28, 4.8, 26.04], [1.53, 6.08, 25.41], [-1.07, 8.64, 24.52], [-1.04, 5.65, 24.83], [-0.98, 1.45, 24.84], [1.04, 3.49, 24.76], [-3.08, 3.55, 24.84], [-3.66, 6.04, 24.26], [2.73, 4.65, 23.09], [0.23, 7.3, 23.24], [-2.29, 4.82, 23.6], [0.24, 2.24, 23.52], [-1.0, 3.57, 22.97], [1.35, 5.99, 21.57], [-3.46, 4.09, 22.21], [1.39, 3.08, 22.07], [-0.66, 1.01, 22.23], [-1.4, 6.05, 22.29], [-0.85, 8.73, 21.83], [-0.22, 4.59, 21.11], [-4.69, 5.03, 21.26]], "largest_force_eV_per_A": 0.062}, "notes_on_the_results": {"warnings": ["The crystals have begun to react or mix, and the values include that. These atoms have lost at least half of their shortest bonds to their own crystal, and are bonded to the other: 1 Pd of Pd₄S (from S to Ru).", "Alone, the slab of Bi₂Ru₂O₇ has rearranged, moving an atom of O by 2.1 Å. Its bare levels are that slab's, and the work is measured against it.", "The joined cell is the search's own, and wasn't started again from the lower bare film, so it may not be the lowest. A lower one would have a higher work, and could have another line-up and dipole.", "The comparison with measurements had each search's own bare slabs and joined cell, so it doesn't test a work that is found this way."]}, "run_times": ["structure search with the learned potential PET-MAD and D3 (105 atoms): 607 s on 16 vCPUs (AMD EPYC).", "r²SCAN+rVV10 relaxation of a slab in our DFT code, 7 runs (50 to 105 atoms): 73 to 374 s each on 16 vCPUs (AMD EPYC, Intel Xeon).", "r²SCAN+rVV10 single point of a slab in our DFT code, 7 runs (50 to 105 atoms): 76 to 953 s each on 16 vCPUs (Intel Xeon).", "r²SCAN+rVV10 relaxation of the film that starts from the table's slab in our DFT code (55 atoms): 149 s on 16 vCPUs (Intel Xeon).", "r²SCAN+rVV10 single point of the film that starts from the table's slab in our DFT code (55 atoms): 79 s on 16 vCPUs (Intel Xeon)."]}